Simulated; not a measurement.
{"formula": "NdCoO3", "space_group": "Pnma", "property": "orbital make-up of the electronic states", "method": {"name": "r²SCAN+U (U = 2.3 eV on Co), with Löwdin's projections of the states", "program": "our DFT code", "known_error": "In our tests on eleven compounds of Cr to Ni, VASP's U, which acts on other orbitals than our DFT code's, gave the d states 1 to 9 points more of the valence edge, in one made the lowest empty state another band's, and moved the d states' centre up by up to 0.4 eV and the anion's p down by up to 0.6 in the five where those were compared, while another choice of orbitals often changes a share by 10 to 60% of itself."}, "notes": ["Our DFT code projects the states on free atoms' orbitals, made orthogonal by Löwdin's method, and our own script averages over energy, so counts and shares are approximate.", "A shell's centre is the mean energy of the middle 80% of its filled states, over all its element's atoms, and its marks are the means around their 10% and 90% points. Its count includes its share of the bonds, so a formally empty shell has one too.", "What a shell has below the lowest energy that is counted, as in the 2s bands of N, O and F, is left out, so its count can be short.", "Energies are from the valence-band top, and states are counted down to −12 eV. A shell may have gaps between its marks, so its centre is a mean and needn't be a level. Weight in a distant band can pull a mark far out, and the centre too.", "The U lowers the filled states of the shell that it acts on and raises the empty ones, so these figures depend on its size.", "The shares of the highest filled and the lowest empty state are means over any states that are degenerate with them. Those within 0.3 eV can differ, since a flatter band nearby can outweigh that state.", "The rest of the states lies in shells that aren't named, such as most elements' outer s, or in no orbital, as between the atoms. Most metals' empty p shells aren't projected on, so their neighbours' counts and shares take in part of that weight.", "The d shell of Nd is wide enough to take in part of the neighbours' states, so its weight in the filled states can be too high.", "The remaining notes are on the crystal's structure and ground state.", "A real form can lie above another if it is made at high pressure or temperature. DFT can also misrank two forms, as r²SCAN puts rutile above anatase, and hcp Co above bcc.", "Nd is calculated as trivalent, with its 4f electrons held in the core, so their moment and levels are left out. Its PAW file is pslibrary's, regenerated with an added f projector that was set by agreement with VASP.", "In a compound of low-spin Fe, Co or Ni without moments, the gap in r²SCAN+U can be too wide as well as too narrow."], "caution": "The crystal's structure or ground state is in some doubt; see the notes after the results.", "values": {"filled_shells": {"Nd 5d": {"electrons_per_atom": 1.2, "centre_eV": -2.91, "lower_mark_eV": -5.0, "upper_mark_eV": -0.6}, "Co 3d": {"electrons_per_atom": 7.1, "centre_eV": -2.31, "lower_mark_eV": -4.5, "upper_mark_eV": -0.3}, "O 2p": {"electrons_per_atom": 4.9, "centre_eV": -2.56, "lower_mark_eV": -4.9, "upper_mark_eV": -0.5}}, "shares_within_0.3_eV_of_the_valence_band_top_percent": {"O 2p": 53, "Co 3d": 43, "Nd 5d": 2, "the rest": 2}, "shares_within_0.3_eV_of_the_conduction_band_bottom_percent": {"Co 3d": 82, "O 2p": 11, "Nd 5d": 1, "the rest": 6}, "shares_of_the_highest_filled_state_percent": {"O 2p": 55, "Co 3d": 43, "Nd 5d": 1, "the rest": 1}, "shares_of_the_lowest_empty_state_percent": {"Co 3d": 86, "O 2p": 7, "Nd 5d": 2, "the rest": 6}}, "structure": {"cell": {"a": 5.334, "b": 7.549, "c": 5.354}, "sites": [["Nd", "4c", 0.0349, 0.25, 0.4929], ["Co", "4a", 0, 0, 0], ["O", "4c", 0.4924, 0.25, 0.5703], ["O", "8d", 0.2185, 0.5379, 0.7187]], "relaxed_in": "r²SCAN+U (U = 2.3 eV on Co)", "starting_structure": "a calculated one from the Materials Project"}, "ground_state": {"method": "r²SCAN+U", "program": "our DFT code", "energy_above_hull_meV_per_atom": 7, "magnetic_order_without_4f_moments": "none"}, "notes_on_the_results": {"notes": ["The remaining notes are on the crystal's structure and ground state.", "The crystal lies 7 meV per atom above another structure of this formula, one built by analogy with a form of LaCoO₃, in space group R-3c."]}, "run_times": {"this_property": ["Our DFT code, r²SCAN+U single point with density of states (20 atoms, 100 k-points, 968-point k-mesh for the density of states): 34 s on 16 vCPUs (AMD EPYC)."]}}